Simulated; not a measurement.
{"formula": "Zr2Al4C5", "space_group": "R-3m", "property": "core-level shift in X-ray photoemission", "of": {"line": "C 1s", "reference": "graphite, in space group 194"}, "method": {"name": "r²SCAN without spin–orbit coupling, with a core electron lifted to the Fermi level on one atom in a supercell of 176 atoms, and the valence electrons relaxed (ΔSCF). Our own script subtracts the reference crystal's result", "program": "VASP 6.6.1", "known_error": "In our tests on 43 lines of metals it missed the measured shifts by 0.3 eV on average, and Pd's and Pt's in intermetallics were about 0.6 too high."}, "notes": ["The sites of C are numbered as the structure lists them, and a value without a site is the mean over its atoms.", "A positive shift is a higher binding energy than the reference's. The initial-state part is from the level's depth in the ground state, and the screening part is positive where the hole is screened less well than in the reference. Satellites, vibrations and surfaces are left out.", "The level's depth is from the crystal's own cell, and the screening part from two runs of the supercell with the same settings, with the hole and without. There the hole's atom is a species of its own, and the others may have softer PAW files.", "The reference was calculated at its measured structure.", "The remaining notes are on the crystal's structure and ground state.", "A measured crystal that otherwise matches it is reported with a distortion to a lower symmetry, which the calculated one lacks."], "structure": {"cell": {"a": 3.343, "c": 41.014}, "sites": [["Zr", "6c", 0, 0, 0.3665], ["Al", "6c", 0, 0, 0.0891], ["Al", "6c", 0, 0, 0.1891], ["C", "3a", 0, 0, 0], ["C", "6c", 0, 0, 0.1363], ["C", "6c", 0, 0, 0.2662]], "relaxed_in": "r²SCAN", "starting_structure": "a measured one from the Crystallography Open Database"}, "values": {"binding_energy_from_the_fermi_level_eV": 281.13, "binding_energy_shift_eV": -3.27, "initial_state_part_eV": -2.2, "screening_part_eV": -1.07, "binding_energy_from_the_fermi_level_by_site_eV": {"C1": 281.5, "C2": 280.39, "C3": 281.68}, "binding_energy_shift_by_site_eV": {"C1": -2.9, "C2": -4.01, "C3": -2.72}, "initial_state_part_by_site_eV": {"C1": -1.57, "C2": -3.22, "C3": -1.5}, "screening_part_by_site_eV": {"C1": -1.33, "C2": -0.79, "C3": -1.23}, "counted_from": "the Fermi level", "reference_counted_from": "the Fermi level"}, "ground_state": {"method": "r²SCAN", "program": "our DFT code", "energy_above_hull_meV_per_atom": 29, "magnetic_order": "none"}, "notes_on_the_results": {"notes": ["The remaining notes are on the crystal's structure and ground state.", "The crystal's relaxation began in space group R3m with 11 atoms in the primitive cell, and ended within 0.03 Å of the higher symmetry of space group R-3m."]}, "run_times": {"this_property": ["VASP, r²SCAN ground state with its core levels, 2 runs: 23 s (4 atoms, 7,290 k-points) and 59 s (11 atoms, 675 k-points) on 16 vCPUs (AMD EPYC).", "VASP, r²SCAN ΔSCF core-level binding energy from a ground state and a core-hole run, 4 runs: from 6.3 min (96 atoms, 48 k-points) to 57 min (176 atoms, 16 k-points) on 16 vCPUs (AMD EPYC), summing to 2.3 h.", "Together these used 38 vCPU-hours.", "Its runs, timed or not, include those on its reference."]}}